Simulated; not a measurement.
{"formula": "Cs3Np3SnS8", "space_group": "R-3m", "property": "altermagnetism and spin splitting", "method": {"name": "r²SCAN+rVV10", "program": "dft", "known_error": "Its classing of a given order agreed with a second analysis for all 137 antiferromagnets in our tests, so it is as sure as the calculated order and structure."}, "notes": ["The values leave out spin–orbit coupling.", "The remaining notes are on the crystal's structure and ground state.", "A partly filled 5f shell has several states in r²SCAN, and a calculation can end in one that is up to 0.1 eV per atom above the lowest, with another gap and another ranking of the magnetic orders.", "The moments on neptunium are the spins alone, without the orbital moment, which opposes the spin and is usually as large or larger. The real moments on neptunium, and their order, may be quite different, or they may vanish.", "r²SCAN puts the filled 5f levels of neptunium too high and the empty ones too low, which can close a gap.", "r²SCAN+rVV10 can give a metal moments that are too large, or that the real one lacks, and can choose the wrong order."], "caution": "The crystal's structure or ground state is in some doubt; see the notes after the results.", "values": {"is_altermagnet": false, "largest_spin_moment_within_a_sphere_μB": 3.44}, "structure": {"cell": {"a": 8.18, "c": 24.239}, "sites": [["Cs", "9d", 0.5, 0, 0.5], ["Np", "9e", 0.5, 0, 0], ["Sn", "3a", 0, 0, 0], ["S", "6c", 0, 0, 0.2724], ["S", "18h", 0.17, 0.83, 0.6078]], "relaxed_in": "r²SCAN+rVV10", "starting_structure": "a calculated one from the Alexandria database"}, "ground_state": {"method": "r²SCAN+rVV10", "program": "dft", "energy_above_hull_meV_per_atom": 52, "magnetic_order": "antiferromagnetic", "kind_of_order_is_decided_in_this_method": false}, "notes_on_the_results": {"notes": ["In the calculated order, spins are parallel out to 8.18 Å, and opposed in all of the Np–Np pairs at 8.42 Å and in all at 9.36 Å. The real crystal's pattern can be another.", "It isn't an altermagnet, since a translation takes one spin's atoms to the other's, which makes the two spins' bands the same at every k-point. None of the orders that were searched is one.", "The remaining notes are on the crystal's structure and ground state.", "The magnetic order is undecided, since the lowest states are too close to rank with confidence.", "Spin–orbit coupling takes the ground state's density of states at the Fermi level from 0.32 to 0.41 per eV per atom."]}}